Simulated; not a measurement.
{"step": "Zr(C2H5)I3* → ZrI3* + C2H5*", "face": "D0₂₃-ZrAl₃(110)", "about": "Part of a network of reactions for the thermal atomic layer deposition of ZrAl3 on itself. The slab was cut from the crystal at rev-vdW-DF2's lattice (a = 4.007, c = 17.296 Å), and is 8.6 Å thick, with its lowest 57% of atoms held and Al outermost. In rev-vdW-DF2 it had the lowest surface energy of 26 endings of 5 low-index faces that aren't polar, each in its smallest cell, at chemical potentials midway between those of the film's equilibria with its two neighbouring solids. In rev-vdW-DF2's tests of this slab with Cl, CO and an adatom, a finer k-mesh than the energies' moved an energy of adsorption by up to 0.03 eV (1.9%), a wider cell (where the site was the same) by 0.01 eV (0.7%), and more held layers by 0.05 eV (3.6%), where the percentages are of those energies' mean size. The film is taken to be this form of the crystal, though it may grow in another, or be amorphous.", "method": "Plane-wave PAW DFT in our DFT code. rev-vdW-DF2 made the structures and vibrations, from starts that learned potentials proposed, and r²SCAN+rVV10, optB88-vdW and RPBE are single points on those structures. optB88-vdW is close kin to rev-vdW-DF2, so their agreement shows little, and RPBE has no dispersion, so it binds large fragments too weakly. A star marks what is adsorbed. Each fragment is alone in its cell on a clean face, where a film that grows is crowded and rough. Energies are electronic, with no zero-point energy unless they say so. The slab is Al66Zr18, with its lowest 48 atoms held, in a cell of 1.47 nm² by 25 Å, with a dipole correction. Its k-mesh is 2×2 shifted for structures and 3×3 shifted for energies, which are extrapolated from a Gaussian smearing of 0.2 eV. Each energy had a search for lower electronic states. rev-vdW-DF2's also tested for a magnet, and the other methods have spin only where it found one. Wavenumbers are with the slab held still, so by the reduced mass the stretch of a bond to one of its atoms is too low, by up to about half where that atom is much the lighter. Reactants and products are each at their lowest found, and apart, from runs that aren't among those timed here. Atoms count as bonded within 1.22 times the sum of their covalent radii plus 0.1 Å, and hollows of different stacking aren't told apart.", "search": "The learned potential PET-MAD began 18 scans and 40 guesses with the bonds half made, and refined the lowest, which it also tried at 24 other places. Another learned potential climbed from 32 copies of the lowest tops. DFT tried 4 of the lowest paths, and a lower one may exist. Moves between sites and conformers are taken to be faster than the step. One calculator jumped between all these structures, which is the likely cause of any warning on its trajectory's energy.", "known_errors": ["Against 15 barriers of small molecules on Ru, Rh, Ir and NiAl, derived from measurements (three are those of functionals that match molecular beams, one of them RPBE), the mean absolute error was 0.41 eV (46% of the mean size) in rev-vdW-DF2, 0.50 (55%) in r²SCAN+rVV10, 0.35 (39%) in optB88-vdW and 0.16 (18%) in RPBE. On average rev-vdW-DF2 put the 7 from the gas 0.56 eV (77%) too low, the 5 splittings on the surface 0.29 eV (31%) too low and the 3 recombinations 0.28 eV (22%) too high. In rev-vdW-DF2, 29 differences between them of over 0.2 eV (0.87 on average) were 58% off, and 86% had the right sign. So rev-vdW-DF2 missed our pass mark (0.2 eV and 25%, with differences under 50% off and 85% right in sign). RPBE met it. Trends between faces are barely tested. No measured case had a halogen, a precursor or a large ligand, or was on Mo or a silicide.", "In all 26 whole reactions that were checked against tabulated enthalpies (of metal halides, carbonyls and RuO₄), all four methods put the way from the gaseous precursor to the film too far uphill, by a mean 1.6 to 1.9 eV a molecule (47% to 57% of the mean size). Their spread doesn't show this error, and how it's shared among the steps is unknown.", "A random 162 steps were searched again on PET-MAD alone, about three times as hard and from another seed. In rev-vdW-DF2 its top was over 0.1 eV lower (about 14% of a typical barrier) in 24, and that much higher in 11. Only 10 of the lower ones were converged saddles that lead to the products, and those were at most 0.5 eV lower.", "As a test of the program alone, VASP made r²SCAN+rVV10 single points on the same structures for 1099 steps of smaller fragments without spin. Its barriers differed from our DFT code's by a mean 0.004 eV (0.6% of their mean size), and by at most 0.03."], "outcome": "The top is a saddle that was converged on DFT's forces, with a negative curvature along its mode. DFT relaxations from its two sides gave the structures before and after it. Those could stop at 0.05 eV/Å, so either may be a shelf and no true minimum.", "top_above_the_reactants_eV": {"rev-vdW-DF2": 0.62, "r²SCAN+rVV10": 0.73, "optB88-vdW": 0.54, "RPBE": 0.38, "range": "0.35 eV, 62% of their mean size (0.19 eV without RPBE)"}, "reaction_energy_eV": {"rev-vdW-DF2": 0.25, "r²SCAN+rVV10": 0.33, "optB88-vdW": 0.21, "RPBE": -0.09, "range": "0.42 eV, 191% of their mean size (0.12 eV without RPBE)", "signs": "differ, but only by RPBE's"}, "rates": {"about": "By transition-state theory, at kT/h over the highest in free energy of the top and the two sides, with no tunnelling, diffusion or count of equivalent paths. Where two fragments meet, a constant is per site, and is to be multiplied by both coverages. The adsorbate's atoms vibrate harmonically on a rigid slab, with imaginary modes and those under 50 cm⁻¹ raised to that, which understates the entropy of what is loosely bound.", "°C": [200, 300, 400], "forward": {"rev-vdW-DF2_zero_point_change_to_the_top_eV": -0.01, "rev-vdW-DF2_prefactor_over_the_top_at_300_°C_per_s": "1.6e+13", "log10_rate_constant_per_s": {"rev-vdW-DF2": [6.7, 7.9, 8.7], "r²SCAN+rVV10": [5.6, 6.9, 7.9], "optB88-vdW": [7.5, 8.6, 9.3], "RPBE": [9.2, 9.9, 10.5], "range": [3.6, 3.0, 2.6], "range_without_RPBE": [1.9, 1.7, 1.4]}}, "backward": {"rev-vdW-DF2_zero_point_change_to_the_top_eV": 0.0, "rev-vdW-DF2_prefactor_over_the_top_at_300_°C_per_s": "5.8e+11", "log10_rate_constant_per_s": {"rev-vdW-DF2": [7.9, 8.6, 9.0], "r²SCAN+rVV10": [7.5, 8.3, 8.8], "optB88-vdW": [8.3, 8.9, 9.3], "RPBE": [6.7, 7.6, 8.2], "range": [1.6, 1.3, 1.1], "range_without_RPBE": [0.8, 0.6, 0.5]}}}, "in_rev-vdW-DF2": {"apart": {"Zr(C2H5)I3*": "Zr to 4 Al and 1 Zr; C to 1 Al; I to 1 Al (×3)", "ZrI3*": "Zr to 5 Al; I to 1 Al (×3)", "C2H5*": "C to 1 Al"}, "along_the_path": {"before": {"eV_against_the_top_on_the_structures_mesh": -0.4, "parting_Zr1–C2_Å": 2.6, "bonded": "Zr to 5 Al; C to 1 Al; I to 1 Al (×3)"}, "top": {"eV_against_the_top_on_the_structures_mesh": 0.0, "parting_Zr1–C2_Å": 4.22, "bonded": "Zr to 3 Al and 1 Zr; C to 1 Al; I to 1 Al (×3)"}, "after": {"eV_against_the_top_on_the_structures_mesh": -0.26, "parting_Zr1–C2_Å": 5.13, "bonded": "Zr to 4 Al and 1 Zr; C to 1 Al; I to 1 Al (×3)"}}, "at_the_top": {"bonds_to_the_slab_Å": {"Zr1–Al(s)": [2.74, 2.94, 3.02], "Zr1–Zr(s)": [3.33], "C2–Al(s)": [2.02], "I9–Al(s)": [2.92], "I10–Al(s)": [2.89], "I11–Al(s)": [2.93]}, "own_bonds_Å": {"C2–C5": 1.53, "Zr1–I9": 2.87, "Zr1–I10": 2.9, "Zr1–I11": 2.88}, "bader_charge_e": "not given, as its basins were doubtful", "work_function_eV": {"clean": 4.21, "with_it": 4.44}, "d_band_centre_of_the_bonded_atoms_when_clean_eV": 1.24, "largest_move_of_a_slab_atom_Å": 0.32, "wavenumbers_cm-1": "8i 26 31 36 42 46 53 62 73 93 105 116 150 160 181 214 227 433 576 887 912 982 1129 1210 1338 1383 1429 1440 2871 2918 2926 2947 2987", "structure_Å": "Zr1 0.00 0.00 1.47; C2 -4.13 -0.10 2.31; H3 -3.18 -0.19 2.85; H4 -4.51 0.92 2.49; C5 -5.12 -1.14 2.84; H6 -5.31 -1.02 3.92; H7 -4.74 -2.17 2.70; H8 -6.10 -1.07 2.34; I9 -1.19 2.17 2.92; I10 2.62 0.49 2.62; I11 -0.82 -2.48 2.69; Zr(s) 0.67 1.35 -1.50; Al(s) -1.37 -0.64 -1.15; Al(s) -1.74 1.91 0.06; Al(s) 1.39 -1.30 -0.50; Al(s) -3.81 -0.23 0.31; Al(s) 3.29 0.79 -0.17; Al(s) -0.70 -3.18 -0.15"}}, "run_times": ["a search for a fragment's poses with the learned potential PET-MAD (95 atoms): 696 s on 16 vCPUs (Intel Xeon).", "a search for a step's saddles with the learned potential PET-MAD (95 atoms): 1,042 s on 16 vCPUs (Intel Xeon).", "rev-vdW-DF2 search for a saddle and its ends in our DFT code, with the learned potential PET-MAD choosing the steps, 2 runs (95 atoms): 451 to 7,867 s each on 16 vCPUs (Intel Xeon).", "rev-vdW-DF2 relaxation of a slab in our DFT code (84 atoms): 34 s on 16 vCPUs (Intel Xeon).", "rev-vdW-DF2 single point on a slab in our DFT code, with a search for lower electronic states, 3 runs (84 to 95 atoms): 63 to 272 s each on 16 vCPUs (AMD EPYC, Intel Xeon).", "r²SCAN+rVV10 single point on a slab in our DFT code, with a search for lower electronic states, 2 runs (84 to 95 atoms): 99 to 120 s each on 16 vCPUs (AMD EPYC).", "optB88-vdW single point on a slab in our DFT code, with a search for lower electronic states, 2 runs (84 to 95 atoms): 40 to 56 s each on 16 vCPUs (AMD EPYC).", "RPBE single point on a slab in our DFT code, with a search for lower electronic states, 2 runs (84 to 95 atoms): 31 to 32 s each on 16 vCPUs (AMD EPYC).", "searches for saddles and their ends with a learned potential, and not DFT (95 atoms): 33 s on one shared H100.", "rev-vdW-DF2 force constants of an adsorbate by finite differences in our DFT code, 2 runs (95 atoms): 932 to 1,162 s each on 16 vCPUs (Intel Xeon)."]}